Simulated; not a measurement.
{"formula": "Ca2MnIr3Si4", "space_group": "P-4m2", "property": "plasma frequency and Fermi velocity", "method": {"name": "r²SCAN", "program": "The DFT code and BoltzTraP2 26.3.1", "known_error": "In our tests on 28 metals, its plasma frequencies missed the measured ones by 13% in the median and were mostly too high, most of all in the magnets Fe and FeSn, at 1.7 and 2.6 times the measured."}, "notes": ["BoltzTraP2 interpolated the bands from 455 irreducible k-points. The sums over the Fermi surface are at 300 K, without spin–orbit coupling. The plasma frequency is Drude's, unscreened. All electrons are taken to have one mean free path λ, which isn't calculated. Correlations that make electrons heavier are left out.", "These are the figures of the magnetic order that is given, and can change much with that order.", "The remaining notes are on the crystal's structure and ground state.", "r²SCAN can give a metal moments that are too large, or that the real one lacks, and can choose the wrong order."], "structure": {"cell": {"a": 4.045, "c": 10.261}, "sites": [["Ca", "2g", 0, 0.5, 0.2507], ["Mn", "1a", 0, 0, 0], ["Ir", "1b", 0.5, 0.5, 0], ["Ir", "2g", 0, 0.5, 0.6264], ["Si", "1c", 0.5, 0.5, 0.5], ["Si", "1d", 0, 0, 0.5], ["Si", "2g", 0, 0.5, 0.8664]], "relaxed_in": "r²SCAN", "starting_structure": "a calculated one from the Alexandria database"}, "values": {"plasma_frequency_eV": 3.83, "rms_fermi_velocity_1e5_m_per_s": 4.34, "resistivity_times_mean_free_path_1e-16_ohm_m2": 15.7, "lowest_plasma_frequency_eV": 1.43, "highest_plasma_frequency_eV": 4.58, "resistivity_times_mean_free_path_along_best_axis_1e-16_ohm_m2": 11.1, "resistivity_times_mean_free_path_along_worst_axis_1e-16_ohm_m2": 83.4}, "ground_state": {"method": "r²SCAN", "program": "dft", "energy_above_hull_meV_per_atom": 76, "magnetic_order": "antiferromagnetic"}, "notes_on_the_results": {"notes": ["The plasma frequency is 4.58 eV in the ab plane and 1.43 along c, with a root mean square of 3.83. On their own k-mesh, these sums have 0.50 states per eV and atom at the Fermi level.", "The resistivity times λ is 11.1 × 10⁻¹⁶ Ω m² in the ab plane and 83.4 along c, with a harmonic mean of 15.7."]}, "run_times": {"this_property": ["r²SCAN single point with band energies, 8 runs (20 atoms, 432 k-points, spin-polarised): from 49 s (bands at 40 k-points) to 3.5 min (bands at 320 k-points) on 16 vCPUs (AMD EPYC), summing to 15 min.", "BoltzTraP2, band interpolation and Boltzmann transport, 4 runs (20 atoms, 30 bands): from 6 s (84 irreducible k-points) to 9 s (455 irreducible k-points) on 4 vCPUs (AMD EPYC), summing to 29 s.", "Together these used 4.0 vCPU-hours."]}}